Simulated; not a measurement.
{"material": "amorphous Ta₉₀Si₁₀ oxide", "nominal_atomic_percent": {"O": 71.01, "Si": 2.9, "Ta": 26.09}, "how_its_cells_were_made": "The learned potential PET-MAD-S 1.6 cooled 6 melts of about 100 atoms (starting temperature 4200 to 4500 K) at 92 to 98 K/ps, with its pressure corrected to DFT's, to 45% of their starting temperature, and then to 300 K in a few ps. VASP, in r²SCAN+rVV10 without spin, then relaxed each glass's atoms and volume at 0 K. Springs kept the hot anions from pairing. So fast a quench leaves more disorder than a real glass has, and the composition may really crystallise or unmix.", "cell": "Number 4 of 6. One cell's values scatter about the glass's.", "atoms_in_the_cell": {"O": 71, "Si": 3, "Ta": 26}, "structure": {"method": "A learned potential's quench, last relaxed in r²SCAN+rVV10 by our DFT code.", "cubic_cell_side_angstrom": 11.178, "positions_angstrom": {"O": [[3.96, 9.25, 2.51], [2.53, 1.88, 10.18], [1.43, 4.91, 11.05], [3.65, 8.15, 6.67], [8.81, 2.32, 4.2], [1.14, 2.75, 1.51], [7.39, 10.34, 1.81], [1.84, 4.63, 2.93], [9.19, 7.64, 9.31], [6.13, 2.1, 4.63], [10.0, 4.18, 2.85], [9.08, 5.91, 7.03], [9.18, 0.47, 6.5], [7.66, 6.5, 0.02], [3.76, 5.73, 10.62], [8.81, 3.09, 9.34], [3.66, 0.84, 2.34], [3.92, 6.7, 3.38], [3.72, 1.14, 5.98], [6.04, 1.57, 0.95], [0.44, 1.41, 6.0], [10.67, 1.3, 8.85], [1.6, 10.25, 9.46], [3.83, 4.68, 5.12], [6.81, 4.75, 8.39], [3.68, 3.26, 0.94], [5.19, 3.26, 6.89], [7.13, 9.15, 10.81], [2.71, 7.47, 1.13], [2.6, 7.66, 9.16], [0.83, 9.46, 1.9], [4.44, 5.67, 7.65], [6.41, 0.58, 6.66], [9.85, 9.72, 10.95], [11.15, 0.71, 0.12], [0.63, 8.09, 10.75], [7.75, 10.83, 4.38], [6.54, 6.78, 6.18], [5.7, 7.21, 9.3], [0.83, 8.02, 7.05], [4.6, 1.11, 8.91], [0.12, 6.19, 8.57], [0.05, 6.35, 1.61], [7.11, 0.08, 9.39], [9.12, 8.22, 6.23], [4.92, 10.73, 10.96], [1.34, 5.43, 5.83], [10.11, 9.42, 3.71], [2.42, 10.15, 4.46], [7.47, 7.96, 4.0], [7.36, 3.66, 2.48], [1.41, 0.87, 3.27], [1.38, 7.34, 3.85], [1.52, 10.62, 6.88], [2.41, 10.74, 0.53], [5.96, 4.49, 0.33], [10.25, 3.56, 0.25], [7.93, 2.87, 6.64], [5.31, 7.35, 1.22], [10.38, 9.69, 8.06], [10.5, 3.72, 7.35], [6.1, 9.14, 7.6], [2.05, 4.04, 8.59], [8.12, 4.91, 4.61], [4.61, 3.65, 9.37], [9.91, 6.77, 4.14], [9.17, 8.14, 1.77], [3.86, 10.08, 8.47], [2.53, 2.57, 4.53], [4.49, 3.25, 3.17], [8.42, 1.09, 0.13]], "Si": [[5.27, 4.35, 8.06], [4.0, 7.69, 2.12], [8.58, 3.77, 3.55]], "Ta": [[1.99, 6.78, 10.73], [5.76, 10.96, 8.14], [0.16, 4.41, 1.55], [0.54, 10.04, 11.15], [8.56, 4.07, 7.79], [8.29, 9.44, 3.24], [5.81, 6.31, 10.93], [10.18, 7.79, 7.72], [10.79, 0.24, 7.36], [2.01, 0.68, 5.25], [5.29, 7.42, 7.41], [10.96, 7.76, 2.98], [8.65, 8.2, 11.06], [3.01, 3.73, 10.32], [9.85, 1.92, 10.55], [2.31, 8.97, 7.75], [3.33, 0.13, 9.99], [4.49, 2.8, 5.23], [2.48, 10.47, 2.54], [5.72, 3.21, 1.65], [2.65, 2.44, 2.57], [0.77, 4.83, 7.52], [2.51, 5.73, 4.29], [8.29, 6.71, 5.31], [7.75, 1.25, 5.4], [6.79, 11.09, 0.14]]}}, "density": {"method": "The volume that VASP's r²SCAN+rVV10 gave after the learned potential's quench.", "known_error": "It was 4% from the measured density (root mean square) in 45 oxide glasses and dense films.", "g_per_cm3": 7.04}, "thermal_conductivity": {"method": "Calculated by the harmonic theory of Allen and Feldman, in r²SCAN+rVV10 without spin, by our plane-wave PAW DFT code. That relaxed the cell's atoms again at its volume, to 0.003 eV/Å, and found its force constants by perturbation theory, at 500 eV and Γ. They were interpolated to 4×4×4 wavevectors, with the long-ranged forces of the Born charges. A mode's diffusivity sums its couplings to the others by the heat flux, and we gave that sum's delta function a Gaussian's standard deviation of 1.1 meV, which is four spacings of the lower half of the modes. The modes have Bose–Einstein statistics, and the structure is frozen at every temperature. Anharmonicity, the long free paths of sound waves, any electrons' heat and a film's interfaces are left out.", "known_error": "It usually reads low, and it failed its check on films. For about 55 bulk oxide glasses at room temperature, it gave a median 0.8 of the measured value, and 0.65 to 1.1 for eight in ten. About a quarter of those were measured as diffusivities, which we multiplied by our own heat capacities. For 19 oxide and nitride films the median was 0.8 too, but that range was 0.5 to 1.6, and it predicted the changes between one laboratory's films no better than assuming none. In–Zn and In–Ga–Zn oxides read 0.45 to 0.75, and no oxide of Hf or Zr could be checked. Other temperatures are nearly unchecked, and the cold values can be much lower still, as Si₃N₄'s was at 100 K.", "at_300_k_w_per_m_k": 0.679, "along_x_y_and_z_at_300_k_w_per_m_k": [0.669, 0.684, 0.685], "by_temperature_w_per_m_k": {"100 K": 0.368, "150 K": 0.488, "200 K": 0.571, "250 K": 0.633, "300 K": 0.679, "400 K": 0.741, "500 K": 0.778, "600 K": 0.801}}, "dielectric_response": {"method": "Perturbation theory in r²SCAN+rVV10 by our DFT code, on a shifted 2×2×2 mesh, with the ions' part from the harmonic modes at Γ. One soft mode can dominate that part in a cell.", "known_error": "These weren't themselves checked against measurements. In 356 oxide cells both constants were a median 2% above those of a method in VASP, whose static constant erred by about 25% against measured oxides. That one was 1.6 to 1.8 times too high for five of nine films with much La or Zr, and only 0.4 to 0.6 of the four highest measured constants, those of Nb₂O₅, SrTa₂O₆, LaLuO₃ and a bismuth borate.", "electronic_dielectric_constant": 4.11, "static_dielectric_constant": 17.2, "mean_born_charges_e": {"O": -2.44, "Si": 4.29, "Ta": 6.17}}, "run_times": ["r²SCAN+rVV10 relaxation, perturbation theory with a field and Allen–Feldman sums in our DFT code (100 atoms): 667 s on 16 vCPUs (AMD EPYC)."]}